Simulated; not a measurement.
{"formula": "SrSnSi3O9", "space_group": "P-6c2", "property": "point defect", "of": {"defect": "Si on Sn's site"}, "method": {"name": "r²SCAN supercell at one k-point, searched from several starting structures in PBEsol, relaxed in VASP, given its energies by single points in our DFT code, corrected for its size, and set against HSE06's band edges", "program": "VASP 6.6.1 for the supercells' structures, with our DFT code for their energies, our DFT code for the band edges and the permittivity, and pydefect 0.10.1 for the correction", "known_error": "This sort of defect wasn't checked systematically, but donors' levels deeper than 0.1 eV were 0.4 eV from measured ones on average, and anion vacancies' 0.6 eV, and localised holes were up to 0.8 eV too deep; formation energies were 0.5 eV off for Schottky and Frenkel pairs, nearly all in halides, and a like calculation of neutral oxygen vacancies was 0.8 eV off. All those tests but the oxygen vacancies' had VASP's energies for the supercells, and not our DFT code's. The cells weren't relaxed again in our DFT code, which would usually change the energies only slightly. A capture's relaxation and emission peak are more sensitive to that."}, "notes": ["Charges from +2 to −2 were calculated, in a supercell of 84 atoms whose images lie 9.9 Å apart. There, at one mean-value k-point, away from Γ, VASP relaxed 14 defect structures with PBEsol, and then, with r²SCAN, the best at each charge that the defect held. A relaxation stops, often at its first step in the second functional, once it is predicted to gain under 4 meV more in the first or 8 meV in the second, and that gain is counted. One that runs out of steps may have up to 50 meV left. The size correction (after Kumagai and Oba) uses a static permittivity of 7.2 to 7.6 by axis.", "An electron that might trap itself beside it wasn't sought. Only the nearest neighbours are listed, so longer bonds may be left out. HSE06 often makes so wide a gap too narrow, by a few tenths of an eV or, in the widest, by over 2 eV, so levels may lie further from one edge or both than is given, and one just inside the true gap may be missed. The edges' error also passes into the formation energies of charged states, and of those with a shallow or localised carrier.", "The remaining notes are on the crystal's structure and ground state.", "The gap in r²SCAN is typically 20 to 30% too narrow, by our tests."], "caution": "Some of these results are doubtful; see the notes after them.", "structure": {"cell": {"a": 6.614, "c": 9.902}, "sites": [["Sr", "2a", 0, 0, 0], ["Sn", "2c", "1/3", "2/3", 0], ["Si", "6k", 0.4379, 0.0497, 0.25], ["O", "6k", 0.4157, 0.2852, 0.25], ["O", "12l", 0.0873, 0.3969, 0.1135]], "relaxed_in": "r²SCAN", "starting_structure": "a guess, made by putting other elements into another crystal's structure, and relaxing or resizing it with learned potentials"}, "values": {"host_band_gap_eV": 5.73, "stable_charges": [1, 0], "transition_levels": [{"charges": "+1/0", "above_valence_band_eV": 1.16, "below_conduction_band_eV": 4.57, "kind": "hole localised at the defect"}], "formation_energy_with_fermi_level_at_valence_band_top_eV": {"+1": -0.04, "0": 1.12}, "formation_energy_with_fermi_level_in_mid_gap_eV": 1.12, "growth_for_these_energies": {"favours_the_defect": "most", "chemical_potentials_from_elements_at_0_K_eV": {"Si": -3.33, "Sn": 0.0}, "in_equilibrium_with": ["solid SiO₂ from the Materials Project", "solid SrSiO₃ from the Materials Project"]}, "opposite_growth": {"chemical_potentials_from_elements_at_0_K_eV": {"Si": -3.52, "Sn": 0.0}, "in_equilibrium_with": ["solid SnO₂ from the Materials Project", "solid SrSiO₃ from the Materials Project"], "adds_to_formation_energy_eV": 0.19}, "unpaired_electrons": {"+1": 1, "0": 0}, "capture_of_a_carrier": {"charge_before": 1, "captures": "electron", "zero_phonon_line_eV": 4.56, "relaxation_energy_eV": 1.47, "mean_phonon_energy_meV": 83, "huang_rhys_factor": 17.7, "classical_barrier_to_nonradiative_capture_eV": 1.64, "emission_peak_if_radiative_eV": 3.1, "emission_width_at_300_K_eV": 0.85}}, "ground_state": {"method": "r²SCAN", "program": "our DFT code", "energy_above_hull_meV_per_atom": 0, "magnetic_order": "none"}, "notes_on_the_results": {"notes": ["Aligned by the mean electrostatic potential, HSE06's valence-band top lies 0.86 eV below r²SCAN's, and its conduction-band bottom 0.28 eV above r²SCAN's, whose gap is 4.59 eV with the supercell's settings. These values leave out spin–orbit coupling, which hardly changes the ground state's gap. Unless it is said below, a deep level stays put while those edges move, so its depth changes by that edge's shift.", "The formation energies and levels are from single points in our DFT code with r²SCAN, at the same k-point, on the structures that VASP relaxed: the perfect cell's and the defect's at charges of +2, +1 and 0, and also as the trapped hole distorts it. The elements' energies are our DFT code's too, as the chemical potentials are. The structures, the spins, the orbitals that decide which states count and the relaxation that follows a capture are VASP's. So are r²SCAN's own gap and band edges above, and the energy by which the perfect crystal traps a carrier, which therefore compares only roughly with the energies here. Any other structure's energy is VASP's, plus the two codes' difference at the nearest of those charges.", "At the level (+1/0) the hole is localised on a single O (one with 2 Si and 1 Sr neighbours). Its energy is taken from the orbital that it empties, in the distorted cell with that orbital filled, since r²SCAN would spread it out, and moves with the valence-band top from r²SCAN to HSE06.", "At a charge of 0, it has 6 O at 1.81 Å, where Sn had 6 O at 2.05 Å. At a charge of +1 the defect has the localised hole. 76% of its orbital is on one O, with 6% on another O nearby. The first O's 2 bonds to Si, of 1.62 to 1.81 Å, lengthen by between 0.09 and 0.18 Å, and its bond to Sr, of 2.70 Å, lengthens by 0.24 Å.", "At a charge of +1 the defect can capture an electron from the conduction-band bottom, which frees 4.56 eV. The atoms then move, by 2.9 amu^½ Å in mass-weighted distance, and give 1.47 eV to phonons, so the emission peaks at 3.10 eV. Of that relaxation, 0.43 eV is the correction for the cell's size, mostly for the ions' polarisation beyond it. The motion and its forces are only those within the cell. By the forces that set off that motion, the phonons' mean energy is 83 meV, and so the Huang–Rhys factor is 18. That makes the band 0.82 eV wide at half its height in the cold, and 0.85 eV at 300 K. The two states' parabolas cross 1.6 eV up, which is the classical barrier to capture without light. Any error in HSE06's gap passes into these energies. Stiff modes rule the phonons' mean energy, so the Huang–Rhys factor is a lower bound. The electron is taken from its band's edge, though by this method it first traps itself in this crystal, by 0.42 eV, which would lower the zero-phonon line by as much. In our tests in GaN, this method's emission peaks were 0.15 to 0.9 eV too low.", "By this method a hole also traps itself in the perfect crystal, by 0.76 eV, so no more than the rest of its depth binds it to the defect.", "O₂ is taken as no richer than at 1000 K and 1 bar, and all else is at 0 K. With the Fermi level less than 0.04 eV above the valence-band top its energy is below zero, so it would form until it had pushed the Fermi level back."]}, "run_times": {"this_property": ["Our DFT code, r²SCAN single point (28 atoms, 48 k-points): 28 s on 4 vCPUs (Intel Xeon).", "Our DFT code, HSE06 single point with band energies (28 atoms, 18 k-points, bands at 1 k-point): 35 s on 16 vCPUs (AMD EPYC).", "Our DFT code, r²SCAN single point with band energies (28 atoms, 75 k-points, bands at 4 k-points): 21 s on 4 vCPUs (Intel Xeon).", "Our DFT code, r²SCAN DFPT Γ-point phonons, permittivity and Born charges with their ground state (28 atoms, 48 k-points, further k-points of its own for the field's response): 81 s on 16 vCPUs (AMD EPYC).", "pydefect, finite-size charge corrections, 19 runs: 2 to 5 s each on 4 vCPUs (AMD EPYC), summing to 59 s.", "Our DFT code, r²SCAN single point, 5 runs (84 atoms, 1 k-point): from 21 s to 2.8 min (spin-polarised, charged cell) on 4 vCPUs (Intel Xeon), summing to 5.9 min.", "Our DFT code, r²SCAN single point with band energies (28 atoms, 75 k-points, bands at 13 k-points): 74 s on 4 vCPUs (Intel Xeon).", "Its runs, timed or not, include those on the perfect crystal, and any on an element, but not those behind its hull of competing phases."]}}